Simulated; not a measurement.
{"formula": "FeRu4Ir4", "space_group": "I4/mmm", "property": "orbital make-up of the electronic states", "method": {"name": "r²SCAN, with Löwdin's projections of the states", "program": "our DFT code", "known_error": "In our tests on 61 crystals, our DFT code and VASP agreed within 0.05 eV on a centre and 1 point on a share nine times in ten, but another choice of orbitals often changes a share by 10 to 60% of itself, and typically moves a centre by 0.1 eV, or by 0.3 for an early metal's d and 0.7 for a metal's p."}, "notes": ["Our DFT code projects the states on free atoms' orbitals, made orthogonal by Löwdin's method, and our own script averages over energy, so counts and shares are approximate.", "A shell's centre is the mean energy of the middle 80% of its filled states, over all its element's atoms, and its marks are the means around their 10% and 90% points. Its count includes its share of the bonds, so a formally empty shell has one too.", "Energies are from the Fermi level, and states are counted down to −12 eV. A shell may have gaps between its marks, so its centre is a mean and needn't be a level. Weight in a distant band can pull a mark far out, and the centre too.", "Densities of states are of both spins, and are converged to about 5%, except beside narrow peaks and in dips. Those at the Fermi level are averaged over about 0.1 eV, so beside a steep edge they take in its tail.", "The rest of the states lies in shells that aren't named, such as most elements' outer s, or in no orbital, as between the atoms. Most metals' empty p shells aren't projected on, so their neighbours' counts and shares take in part of that weight.", "These states are calculated without spin–orbit coupling, which would split Ir 5d.", "The remaining notes are on the crystal's structure and ground state.", "r²SCAN puts the magnetic metals Cr, Fe and Co too low in energy beside many of their compounds, so one that has been made can seem unstable, most of all where that element is among its competing phases.", "r²SCAN can give a metal moments that are too large, or that the real one lacks, and can choose the wrong order."], "values": {"filled_shells": {"Fe 3d": {"electrons_per_atom": 6.5, "centre_eV": -3.32, "lower_mark_eV": -5.6, "upper_mark_eV": -0.9}, "Ru 4d": {"electrons_per_atom": 7.2, "centre_eV": -3.3, "lower_mark_eV": -6.2, "upper_mark_eV": -0.7}, "Ir 5d": {"electrons_per_atom": 7.8, "centre_eV": -3.83, "lower_mark_eV": -6.3, "upper_mark_eV": -1.0}}, "states_at_the_fermi_level_per_eV_per_atom": 0.97, "mean_states_per_eV_per_atom_in_ranges_from_the_fermi_level": {"−1.5 to 0 eV": 0.99, "−0.3 to 0 eV": 0.9, "0 to 0.3 eV": 0.98, "0 to 1.5 eV": 1.13}, "shares_at_the_fermi_level_percent": {"Ru 4d": 46, "Ir 5d": 37, "Fe 3d": 10, "the rest": 6}, "states_at_the_fermi_level_per_eV_per_atom_of_its_element": {"Fe 3d": 0.9, "Ru 4d": 1.01, "Ir 5d": 0.81}}, "structure": {"cell": {"a": 8.064, "c": 3.795}, "sites": [["Fe", "2a", 0, 0, 0], ["Ru", "8i", 0.338, 0, 0], ["Ir", "8h", 0.3324, 0.3324, 0]], "relaxed_in": "r²SCAN", "starting_structure": "a calculated one from the Alexandria database"}, "ground_state": {"method": "r²SCAN", "program": "our DFT code", "energy_above_hull_meV_per_atom": 83, "magnetic_order": "ferromagnetic"}, "notes_on_the_results": {"notes": ["Within 1.5 eV of the Fermi level the density of states, per eV and atom and averaged over about 0.1 eV, is highest (1.39) at +1.30 eV. Within 1.5 eV of the Fermi level it is lowest (0.84) at −0.40 eV."]}, "run_times": {"this_property": ["Our DFT code, r²SCAN single point with density of states (9 atoms, 10×10×10 k-mesh, 19×19×19 k-mesh for the density of states, spin-polarised): 82 s on 16 vCPUs (AMD EPYC)."]}}